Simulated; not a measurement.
{"series": "Crystals of M(C10H11O2)2 (C10H11O2 is CC(C)c1cccc([O-])c(=O)c1)", "what_changes": "the metal M, or the crystal's form", "about": "These values are gathered from the members' own records, and the series may have further members that aren't given here. A pair of members is compared in the methods that have both. The methods disagree on it if two put it in opposite orders, each by more than any stated margin, and it's otherwise too close to tell if one is within that margin. Signs are counted likewise. A percentage is null where the mean size is within the margin. Agreement between methods doesn't show that they're right.", "quantities": [{"quantity": "the static energy of sublimation, in kJ/mol", "methods_and_checks": ["Plane-wave PAW DFT in VASP 6.6.1, at 520 eV, without spin–orbit coupling. rev-vdW-DF2 relaxed the crystal, with its cell and in its starting symmetry unless a mode at Γ proved clearly unstable, and the free molecule. r²SCAN-D4, r²SCAN+rVV10 and, in all but the dearest crystals, PBE0-D4 are single points on those structures. The compound is taken to stay this crystal and to evaporate whole: melting, other crystal forms, the loss of a ligand and decomposition weren't calculated, so a value doesn't show that it can be sublimed. In a check against measurements, rev-vdW-DF2 met our marks for enthalpies and temperatures, but missed our mark for changes between like compounds. They're mostly halides, carbonyls, cyclopentadienyls and β-diketonates, with no amide or alkoxide. Some vibrations, single points and gases' shapes were redone after its first scores. On 69 measured crystals the enthalpy's mean error was 13% in rev-vdW-DF2, 13% in r²SCAN-D4, 19% in r²SCAN+rVV10 and 11% in PBE0-D4, with biases of +8%, +3%, +17% and +3%. Part of that is the measurements', as two of one compound differ by 13% on average, in the 39 that have several. In rev-vdW-DF2 the change between 92 like pairs was off by 14 kJ/mol (81% of its mean size), with the right sign in 40 of the 53 changes of 10 kJ/mol or more. On 29, the kelvins at which a measured pressure is reached were off by 8%, 12%, 8% and 12%, in that order of methods, and the pressures by a mean 1.0, 1.6, 1.0 and 1.7 powers of ten. For the 16 metal-organics, hypothetical packings included, log10 of the calculated pressure over the measured one averaged +1.2, +1.9, +0.1 and +2.4, and 9 M(acac)3's entropies of sublimation were 12 to 20% too high, which r²SCAN+rVV10's high enthalpies offset. Hypothetical packings were off by 24% in 25 enthalpies and 15% in 6 temperatures, in rev-vdW-DF2. The worst temperature, ZrBr4's, was off by -44%."], "members": [{"member": "Cu(C10H11O2)2 in P-1, COD 2013781", "note": "Free Cu(C10H11O2)2 has 1 mode under 15 cm⁻¹ in size. Unless it's only a group's turning, such a mode swings too far in the harmonic model, and each may overstate the pressure two to four times.", "rev-vdW-DF2": 171.0, "r²SCAN-D4": 167.8, "r²SCAN+rVV10": 184.7, "PBE0-D4": 165.8}, {"member": "Cu(C10H11O2)2 in P2_1/c, COD 2013782", "rev-vdW-DF2": 174.0, "r²SCAN-D4": 169.8, "r²SCAN+rVV10": 186.9, "PBE0-D4": 167.2}], "agreement": {"margin": 2.0, "all methods": {"on_each_member's_sign": {"agree": 2, "disagree": 0}, "on_each_pair's_order": {"agree": 0, "disagree": 0, "too_close_to_tell": 1}}, "r²SCAN-D4 against rev-vdW-DF2": {"on_each_member's_sign": {"agree": 2, "disagree": 0}, "on_each_pair's_order": {"agree": 0, "disagree": 0, "too_close_to_tell": 1}, "mean_difference": -3.7, "mean_absolute_difference_as_percent_of_the_mean_size": 2.1, "mean_absolute_difference_in_changes_between_members_as_percent_of_their_mean_size": 33.3}, "r²SCAN+rVV10 against rev-vdW-DF2": {"on_each_member's_sign": {"agree": 2, "disagree": 0}, "on_each_pair's_order": {"agree": 1, "disagree": 0}, "mean_difference": 13.3, "mean_absolute_difference_as_percent_of_the_mean_size": 7.7, "mean_absolute_difference_in_changes_between_members_as_percent_of_their_mean_size": 26.7}, "PBE0-D4 against rev-vdW-DF2": {"on_each_member's_sign": {"agree": 2, "disagree": 0}, "on_each_pair's_order": {"agree": 0, "disagree": 0, "too_close_to_tell": 1}, "mean_difference": -6.0, "mean_absolute_difference_as_percent_of_the_mean_size": 3.5, "mean_absolute_difference_in_changes_between_members_as_percent_of_their_mean_size": 53.3}}}]}